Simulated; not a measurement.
{"formula": "MgGa2SnO6", "space_group": "R3", "property": "orbital make-up of the electronic states", "method": {"name": "r²SCAN, with Löwdin's projections of the states", "program": "our DFT code", "known_error": "In our tests on 61 crystals, our DFT code and VASP agreed within 0.05 eV on a centre and 1 point on a share nine times in ten, but another choice of orbitals often changes a share by 10 to 60% of itself, and typically moves a centre by 0.1 eV, or by 0.3 for an early metal's d and 0.7 for a metal's p."}, "notes": ["Our DFT code projects the states on free atoms' orbitals, made orthogonal by Löwdin's method, and our own script averages over energy, so counts and shares are approximate.", "A shell's centre is the mean energy of the middle 80% of its filled states, over all its element's atoms, and its marks are the means around their 10% and 90% points. Its count includes its share of the bonds, so a formally empty shell has one too.", "What a shell has below the lowest energy that is counted, as in the 2s bands of N, O and F, is left out, so its count can be short.", "Energies are from the valence-band top, and states are counted down to −12 eV, or −17 for Ga 4s and Sn 5s. A shell may have gaps between its marks, so its centre is a mean and needn't be a level. Weight in a distant band can pull a mark far out, and the centre too.", "The shares of the highest filled and the lowest empty state are means over any states that are degenerate with them. Those within 0.3 eV can differ, since a flatter band nearby can outweigh that state.", "The rest of the states lies in shells that aren't named, such as most elements' outer s, or in no orbital, as between the atoms. At the lowest empty state it is so large that the named shells are a poor description. Most metals' empty p shells aren't projected on, so their neighbours' counts and shares take in part of that weight.", "These states are calculated without spin–orbit coupling, which would split Sn 5p.", "The remaining notes are on the crystal's structure and ground state.", "The gap in r²SCAN is typically 20 to 30% too narrow, by our tests."], "values": {"filled_shells": {"Ga 4s": {"electrons_per_atom": 0.6, "centre_eV": -5.46, "lower_mark_eV": -8.5, "upper_mark_eV": -2.9}, "Ga 4p": {"electrons_per_atom": 0.8, "centre_eV": -3.23, "lower_mark_eV": -5.2, "upper_mark_eV": -1.3}, "Sn 5s": {"electrons_per_atom": 0.6, "centre_eV": -5.94, "lower_mark_eV": -6.5, "upper_mark_eV": -3.7}, "Sn 5p": {"electrons_per_atom": 0.9, "centre_eV": -3.39, "lower_mark_eV": -5.0, "upper_mark_eV": -1.6}, "O 2p": {"electrons_per_atom": 5.1, "centre_eV": -1.98, "lower_mark_eV": -5.1, "upper_mark_eV": -0.3}}, "shares_within_0.3_eV_of_the_valence_band_top_percent": {"O 2p": 97, "the rest": 3}, "shares_within_0.3_eV_of_the_conduction_band_bottom_percent": {"Ga 4s": 28, "Sn 5s": 18, "O 2p": 11, "Sn 5p": 3, "Ga 4p": 2, "the rest": 39}, "shares_of_the_highest_filled_state_percent": {"O 2p": 98, "the rest": 2}, "shares_of_the_lowest_empty_state_percent": {"Ga 4s": 30, "Sn 5s": 18, "O 2p": 7, "Sn 5p": 2, "the rest": 42}}, "structure": {"cell": {"a": 5.12, "c": 13.753}, "sites": [["Mg", "3a", 0, 0, 0], ["Ga", "3a", 0, 0, 0.2129], ["Ga", "3a", 0, 0, 0.7105], ["Sn", "3a", 0, 0, 0.5014], ["O", "9b", 0.0378, 0.3553, 0.7733], ["O", "9b", 0.0427, 0.6855, 0.2727]], "relaxed_in": "r²SCAN", "starting_structure": "a calculated one from the Alexandria database"}, "ground_state": {"method": "r²SCAN", "program": "our DFT code", "energy_above_hull_meV_per_atom": 59, "magnetic_order": "none"}, "run_times": {"this_property": ["Our DFT code, r²SCAN single point with density of states (10 atoms, 6×6×6 k-mesh, 13×13×13 k-mesh for the density of states): 25 s on 16 vCPUs (AMD EPYC)."]}}